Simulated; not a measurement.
{"formula": "MnCoNiAl", "space_group": "F-43m", "property": "magnetic ground state among collinear orders", "method": {"name": "r²SCAN", "program": "dft", "known_error": "On metals of V to Ni other than oxides and halides in our tests, it told rightly whether a magnet has a net moment or is an antiferromagnet in 82 of 96, made strong magnets' net moments 14% too large on average, and gave moments to 13 of 22 that have no magnetic order. Its competing phases and elements may have used any of our builds. Put on one zero, their energies agreed within 0.13 meV per atom in nine of ten, but about one magnetic run in fifty ended in another state."}, "notes": ["The moments are spins alone, and a site's is that within a sphere whose radius is about 0.4 of its atom's shortest bond.", "The polarisation is averaged over about 0.1 eV.", "r²SCAN can give a metal moments that are too large, or that the real one lacks, and can choose the wrong order."], "caution": "Some of these results are doubtful; see the notes after them.", "structure": {"cell": {"a": 5.731}, "sites": [["Mn", "4a", 0, 0, 0], ["Co", "4c", 0.25, 0.25, 0.25], ["Ni", "4d", 0.75, 0.75, 0.75], ["Al", "4b", 0.5, 0.5, 0.5]], "relaxed_in": "r²SCAN", "starting_structure": "a calculated one from the Open Quantum Materials Database"}, "values": {"magnetic_order": "ferromagnetic", "kind_of_order_is_decided_in_this_method": true, "net_moment_μB_per_formula_unit": 5.0, "magnetisation_T": 1.24, "site_moments_μB": {"Mn": 3.34, "Co": 1.33, "Ni": 0.63, "Al": -0.09}, "spin_polarisation_at_fermi_level_percent": 100, "whole_band_gap_of_the_insulating_spin_eV": 0.79, "list_of_orders": [{"order": "parallel spins", "energy_meV_per_magnetic_atom": 0}, {"order": "spins opposed in 1/4 of the Co–Mn pairs at 2.48 Å, none of the Co–Co pairs at 4.05 Å and 1/4 of the Co–Mn pairs at 4.75 Å", "energy_meV_per_magnetic_atom": 104}, {"order": "spins opposed in 1/4 of the Co–Mn pairs at 2.48 Å, half of the Co–Co pairs at 4.05 Å and 7/12 of the Co–Mn pairs at 4.75 Å", "energy_meV_per_magnetic_atom": 132}]}, "measured": ["Measured on MnAlCoNi (alloy, Pm-3m): ordered moment 3.13 μB (for Mn, 6 K, neutron powder diffraction).", "Measured on MnAlCoNi (alloy, Pm-3m): ordered moment 1.08 μB (for Co, 6 K, neutron powder diffraction).", "Measured on MnAlCoNi (alloy, Pm-3m): saturation moment per atom 1.225 μB (magnetometry).", "Measured on MnAlCoNi (alloy, Pm-3m): saturation moment per atom 1.175 μB (5 K, magnetisation isotherm to 50 kOe)."], "ground_state": {"method": "r²SCAN", "program": "dft", "energy_above_hull_meV_per_atom": 0}, "notes_on_the_results": {"notes": ["By their coarse meshes of k-points, the list's energies can be several meV off.", "This is the lowest state found from ten collinear starts. The list's distances and energies, per Mn or Co or Ni atom, are from rougher runs with fewer k-points, on the structure relaxed from parallel spins. With the two compared states relaxed and with the full k-points, the best other state of short period (spins opposed in 1/4 of the Co–Mn pairs at 2.48 Å, half of Co–Co at 4.05 Å and 3/4 of Co–Mn at 4.75 Å) lies 149 meV per Mn or Co or Ni atom higher. An order that turns over less often, as with two layers up and two down, or unevenly, as with one spin in four, lies closer to parallel spins, at +104 meV per Mn or Co or Ni atom in the rougher runs, but isn't counted as the best other state. At least one more order whose period is longer than the shortest in its direction lies closer too, and isn't counted either. The list leaves out further states, from +153 up.", "It is a half-metal, with its gap in the minority spin."]}}